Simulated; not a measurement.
{"formula": "CsBrF2", "space_group": "Pnma", "property": "relaxed structure and formation energy", "method": {"name": "r²SCAN", "program": "dft", "known_error": "On oxides and halides in our tests, it missed measured formation enthalpies by 0.07 eV per atom and volumes by 1% on average. Its competing phases and elements may have used any of our builds. Put on one zero, their energies agreed within 0.13 meV per atom in nine of ten, but about one magnetic run in fifty ended in another state."}, "notes": ["The hull is built from a list of measured and predicted phases of these elements, in the same method. Most of those were relaxed by a learned potential and then loosely by DFT, which in a few left the potential's cell as it was.", "A label such as F1 counts that element's sites, in the structure's order.", "The formation energy is relative to bcc Cs, solid Br₂ and F₂ molecules.", "The gap of a halide in r²SCAN is typically 25 to 35% too narrow, by our tests."], "values": {"formation_energy_eV_per_atom": -1.888, "energy_above_hull_meV_per_atom": 10, "cohesive_energy_eV_per_atom": 2.83, "band_gap_eV": 3.91, "gap_is_direct": false, "least_direct_gap_eV": 3.93, "density_g_per_cm3": 3.82, "volume_Å3_per_atom": 27.23, "magnetic_order": "none", "dimensions_of_bonding": 3, "is_polar": false, "nearest_neighbours_Å": {"Br–F": 1.96, "Cs–F": 3.0}, "neighbours": {"Cs": "7 F at 3.00 to 3.28 Å and 3 Br (2 at 3.67 and 1 at 3.71 Å) [3 more Br at 4.21 to 4.25 Å]", "Br": "2 F at 1.96 and 1.98 Å (180° apart) and 3 Cs (2 at 3.67 and 1 at 3.71 Å)", "F1": "1 Br at 1.96 Å and 3 Cs (2 at 3.00 and 1 at 3.06 Å)", "F2": "1 Br at 1.98 Å and 4 Cs (1 at 3.12, 1 at 3.16 and 2 at 3.28 Å)"}, "lowest_mixture_of_other_formulas": [{"formula": "CsBrF4", "space_group": "Immm", "share_of_atoms": 0.5, "formation_energy_eV_per_atom": -1.752, "structure_is_from": "the Materials Project"}, {"formula": "CsBrF", "space_group": "I4/mmm", "share_of_atoms": 0.5, "formation_energy_eV_per_atom": -1.969, "structure_is_from": "the Materials Project"}], "energy_above_that_mixture_meV_per_atom": -28}, "structure": {"cell": {"a": 10.176, "b": 5.426, "c": 7.892}, "sites": [["Cs", "4c", 0.1032, 0.25, 0.1483], ["Br", "4c", 0.1547, 0.25, 0.6143], ["F", "4c", 0.0103, 0.25, 0.7791], ["F", "4c", 0.3016, 0.25, 0.4492]], "relaxed_in": "r²SCAN", "before_relaxation": {"source": "a calculated one, made by putting other elements into a structure from the Materials Project or the Crystallography Open Database and relaxing it with the learned potential PET-OMat", "space_group": "Pnma", "cell": {"a": 10.061, "b": 5.732, "c": 8.374}, "sites": [["Cs", "4c", 0.0855, 0.25, 0.1658], ["Br", "4c", 0.1598, 0.25, 0.6252], ["F", "4c", 0.0316, 0.25, 0.8071], ["F", "4c", 0.2877, 0.25, 0.4437]]}}, "notes_on_the_results": {"notes": ["DFT reaches this structure both by itself and after a learned potential has taken the relaxation's first steps. No distortion of lower symmetry was looked for, except any that an order of spins or orbitals brings, so the crystal may be unstable against one.", "The crystal lies 10 meV per atom above another structure of this formula, one from our own calculations in space group R-3m. That structure has a formation energy of −1.898 eV per atom and 23.6 Å³ per atom, and is listed with 4 atoms in its primitive cell. On its own mesh of k-points, that structure's gap is 3.7 eV in r²SCAN.", "No moments survive from a start with parallel spins.", "The band gap is indirect, from Γ to a point near k = (0, 0, 0.33). At their nearest, the two edges' k-points lie 0.27 Å⁻¹ apart. The least direct gap lies at Γ. Here k is in the reciprocal axes of the conventional cell."]}, "run_times": {"relaxation_and_ground_state": ["The learned potential PET-MAD, first guess at the structure, which DFT may not use (16 atoms): 15 s on 4 vCPUs (AMD EPYC).", "r²SCAN single point, 3 runs (16 atoms): from 29 s (24 k-points, spin-polarised) to 31 s (90 k-points) on 4 vCPUs (Intel Xeon), summing to 90 s.", "r²SCAN relaxation, 2 runs (16 atoms): 31 s (12 k-points, 6 steps) and 36 s (24 k-points, 7 steps) on 4 vCPUs (Intel Xeon).", "r²SCAN single point with band energies (16 atoms, 24 k-points, bands at 58 k-points): 17 s on 16 vCPUs (Intel Xeon).", "r²SCAN single point with band energies (16 atoms, 24 k-points, bands at 11 k-points): 30 s on 4 vCPUs (Intel Xeon).", "Together these used 18 vCPU-minutes."]}}